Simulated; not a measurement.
{"material": "amorphous SiO₂/largely crystalline HfO₂ with an oxide layer of 75% La and 25% Tc", "family": "dipole layers between amorphous silica and largely crystalline hafnia", "design": {"dopant": "La", "codopant": "Tc", "share": 25}, "added_cations_1e14_per_cm2": {"La": 5.44, "Tc": 1.81}, "method": "Learned potentials made this structure. NEP89 quenched the two films, and PET-MAD relaxed them, and then, with every mass set to 25 u, melted the middle of the stack at 5000 K, held it at 3200 K for 4.5 ps, cooled it to 1400 K in 9 ps and then to 100 K, and relaxed it. r²SCAN at 500 eV (PAW, Γ point, dipole correction) then relaxed it for up to 12 steps, towards 0.12 eV/Å. Atoms tagged 0 stayed where the potentials put them, and those tagged 2 moved as one body. The undoped stacks' and crystalline oxides' values were calculated beforehand in the DFT code, with the same PAW files. A threshold shift is the vacuum step of a blank, which is the same stack with a layer of HfO₂, less this stack's. In trials with Tc alone, no chain of bonds joined the silica to the hafnia in 8 of 11 cells. The shift of such a cell is that of two separate faces with the oxide between them, and not of a bonded gate stack.", "check_against_measurements": "This method missed its check: for six elements, differences between mean shifts were 0.32 V off, where 0.25 was allowed and predicting no change gives 0.44. That supports a large change's direction, and not its size. The other quantities are unchecked. No measured shift was compared for Tc.", "limits": "There is no silicon channel, gate metal or fixed charge, and the layer was put at the interface by hand. The potentials have no explicit long-range electrostatics. PET-MAD's energies favour large dipoles more than r²SCAN's do, so it probably exaggerates differences between layers. The slab's free faces can set its gap. The melt's height is fixed by an assumed volume for each oxide, which the added thickness mostly repeats.", "note": "This is one small glass. Its step scatters from glass to glass by 0.6 to 1.2 V, depending on the layer, so only the mean of many is a prediction. A state's shares are as the DFT code divides it among the atoms, and another division would give other shares.", "zero_of_the_shifts": "The blank only adds HfO₂ to HfO₂, which should shift nothing, yet its vacuum step lies 0.26 ± 0.05 V from that of the stack with no layer, for an unknown cause. So the zero of these shifts is unsure by about that much, and those from the blank were mostly more negative than the measured ones.", "threshold_shift_of_all_cells_V": {"mean": -0.511, "standard_error": 0.071, "cells": 113, "mean_from_the_stack_with_no_layer": -0.247}, "r2SCAN": {"vacuum_step_hafnia_less_silica_eV": -1.891, "slab_gap_eV": 0.615, "highest_filled_state_shares": {"O": 0.93, "Si": 0.01, "Hf": 0.01, "La": 0.05, "Tc": 0.0}, "lowest_empty_state_shares": {"O": 0.47, "Si": 0.0, "Hf": 0.04, "La": 0.0, "Tc": 0.49}, "threshold_shift_V": -0.495, "largest_force_left_eV_per_angstrom": 0.079, "dopants": {"La": {"effective_coordination_number": 4.46, "oxygen_bond_angstrom": 2.368, "share_of_its_oxygens_on_Si": 0.62, "share_of_its_oxygens_on_Hf": 0.57}, "Tc": {"effective_coordination_number": 4.74, "oxygen_bond_angstrom": 1.798, "share_of_its_oxygens_on_Si": 0.0, "share_of_its_oxygens_on_Hf": 0.91}}, "Si_O_Si_bridges": 40, "oxygens_on_one_Si": 16, "O_O_bonds": 0}, "structure_from_the_learned_potentials": {"cell_angstrom": [10.5, 10.5, 30.0], "elements": "O Si Si Si O O O Si O O O Si Si O Si O Si Si Si O Si O O Si O O O Si Si O O O O O Si O O Si O O Si O O O O Si O O Si O O O O Si O Si O O O Si Si O O Si O O O O O O O O Hf O O Hf O O O O Hf O O Hf Hf O Hf O O O Hf O Hf O O O O O Hf O Hf O O O Hf O O Hf O O Hf Hf O O Hf O O O O Hf Hf O O O O Hf O Hf O O Hf O O O Hf O O O Hf O Hf O O Hf O La O O O La O La O O O O O La Tc La Tc O La O O O O O", "tags": "111000111110010001101110010110011100010110000011001010110000011100100001212122111212211222111112212121112212111121222211221111222212112222221121111111111111111111111111", "positions_angstrom": [[6.666, 8.437, 17.328], [4.45, 4.474, 11.066], [6.533, 7.194, 9.061], [1.159, 3.825, 5.83], [6.919, 7.622, 5.846], [6.469, 1.469, 6.068], [10.389, 4.165, 9.783], [9.486, 3.472, 10.967], [8.698, 7.239, 15.281], [7.037, 0.467, 10.824], [5.674, 7.992, 10.197], [8.874, 3.632, 6.156], [10.361, 4.846, 8.331], [4.641, 3.986, 14.416], [3.841, 4.795, 5.634], [1.033, 4.197, 7.417], [7.846, 0.888, 6.745], [8.173, 1.062, 9.854], [3.302, 9.812, 10.032], [4.77, 3.497, 5.235], [3.14, 4.204, 13.747], [9.729, 0.541, 10.065], [8.871, 5.124, 17.796], [8.081, 8.376, 6.73], [1.217, 0.791, 8.067], [0.782, 7.747, 14.622], [1.856, 8.238, 7.248], [4.38, 7.476, 11.097], [0.5, 10.469, 9.264], [8.982, 2.022, 6.449], [10.392, 9.069, 8.7], [7.132, 6.619, 12.456], [7.316, 6.009, 9.841], [2.107, 3.053, 14.161], [2.26, 1.358, 6.964], [3.602, 4.779, 7.233], [3.718, 9.927, 8.458], [10.28, 6.699, 15.339], [2.317, 4.683, 5.042], [8.342, 2.634, 10.141], [7.487, 9.886, 17.322], [7.567, 8.204, 8.289], [1.594, 2.268, 5.816], [10.159, 4.002, 5.204], [4.715, 6.122, 5.313], [6.066, 3.047, 6.118], [5.999, 4.414, 11.503], [4.432, 7.627, 12.691], [0.318, 7.854, 7.724], [0.245, 6.421, 8.497], [4.377, 0.05, 10.956], [8.157, 9.908, 6.189], [1.773, 10.424, 10.328], [4.162, 3.597, 8.176], [10.322, 2.676, 12.083], [7.27, 5.444, 11.4], [7.372, 3.883, 5.594], [3.384, 2.216, 7.777], [7.768, 0.681, 8.33], [3.17, 9.232, 7.081], [5.41, 7.195, 6.322], [4.106, 3.61, 9.753], [9.344, 7.487, 19.259], [5.73, 0.479, 11.832], [5.585, 6.609, 7.838], [2.811, 0.039, 6.188], [3.112, 8.281, 10.467], [9.612, 7.793, 6.603], [8.996, 4.578, 7.478], [4.389, 8.449, 6.39], [5.712, 3.369, 7.69], [8.641, 4.639, 11.719], [4.182, 0.087, 24.529], [6.813, 5.443, 21.347], [5.654, 0.088, 23.144], [2.683, 0.158, 20.381], [2.89, 8.844, 24.902], [8.174, 7.086, 22.95], [0.918, 3.798, 19.204], [3.347, 2.35, 19.302], [2.87, 7.851, 14.293], [8.178, 3.587, 22.951], [6.64, 4.062, 19.218], [4.182, 3.587, 24.532], [6.766, 5.34, 23.436], [3.927, 1.081, 16.241], [0.051, 5.856, 18.897], [5.649, 7.088, 23.142], [0.083, 1.837, 24.952], [0.083, 8.838, 24.955], [7.353, 3.931, 17.035], [1.744, 1.798, 21.29], [7.932, 3.701, 20.805], [6.893, 1.923, 21.294], [1.722, 5.364, 21.33], [2.929, 0.088, 22.944], [5.33, 8.836, 24.957], [9.317, 5.298, 20.599], [9.434, 3.587, 24.532], [1.804, 6.734, 19.1], [1.516, 5.342, 23.43], [0.421, 0.811, 14.642], [2.887, 5.717, 14.284], [8.987, 9.339, 17.113], [1.519, 1.839, 23.429], [0.398, 7.09, 23.139], [4.279, 4.629, 20.565], [6.769, 1.837, 23.437], [2.457, 10.123, 18.53], [2.675, 8.748, 16.102], [6.537, 0.076, 20.598], [2.495, 3.554, 20.705], [5.654, 3.588, 23.145], [7.092, 8.778, 21.274], [1.518, 8.84, 23.428], [0.403, 0.089, 23.139], [0.081, 5.339, 24.955], [5.328, 5.339, 24.958], [10.459, 6.9, 17.0], [3.414, 2.664, 17.324], [9.432, 7.088, 24.532], [8.18, 0.081, 22.952], [6.712, 0.178, 16.174], [4.628, 7.168, 20.291], [4.669, 7.338, 15.374], [4.584, 5.351, 15.908], [2.927, 3.59, 22.948], [9.437, 0.085, 24.531], [8.14, 5.34, 24.906], [8.143, 1.84, 24.907], [8.151, 7.017, 20.8], [2.887, 5.344, 24.901], [7.734, 3.107, 15.288], [9.266, 2.66, 19.852], [6.768, 8.838, 23.435], [2.922, 7.097, 22.946], [0.402, 3.59, 23.14], [2.89, 1.84, 24.901], [4.179, 7.089, 24.53], [5.331, 1.837, 24.958], [2.706, 7.093, 20.782], [7.224, 0.096, 18.78], [8.14, 8.837, 24.908], [8.259, 7.111, 17.298], [5.27, 1.864, 12.482], [1.918, 1.035, 12.853], [6.945, 6.676, 19.2], [3.019, 4.514, 16.795], [6.141, 10.062, 13.109], [10.061, 3.044, 14.504], [4.754, 5.775, 18.086], [6.573, 7.998, 14.041], [1.952, 8.906, 21.19], [4.634, 10.382, 20.262], [1.306, 2.192, 17.239], [0.18, 0.681, 19.065], [4.118, 5.974, 10.601], [5.793, 1.797, 14.73], [5.459, 5.621, 19.61], [0.723, 9.866, 16.365], [10.476, 2.263, 18.502], [6.702, 5.707, 16.405], [4.348, 9.489, 17.292], [10.392, 5.177, 14.911], [5.388, 3.363, 16.887], [9.2, 2.368, 17.317], [2.659, 9.615, 13.457], [3.338, 4.032, 12.144]]}, "structure_after_r2SCAN": {"cell_angstrom": [10.5, 10.5, 30.0], "elements": "O Si Si Si O O O Si O O O Si Si O Si O Si Si Si O Si O O Si O O O Si Si O O O O O Si O O Si O O Si O O O O Si O O Si O O O O Si O Si O O O Si Si O O Si O O O O O O O O Hf O O Hf O O O O Hf O O Hf Hf O Hf O O O Hf O Hf O O O O O Hf O Hf O O O Hf O O Hf O O Hf Hf O O Hf O O O O Hf Hf O O O O Hf O Hf O O Hf O O O Hf O O O Hf O Hf O O Hf O La O O O La O La O O O O O La Tc La Tc O La O O O O O", "tags": "111000111110010001101110010110011100010110000011001010110000011100100001212122111212211222111112212121112212111121222211221111222212112222221121111111111111111111111111", "positions_angstrom": [[6.75, 8.906, 17.156], [4.466, 4.539, 11.051], [6.538, 7.198, 9.04], [1.159, 3.825, 5.83], [6.919, 7.622, 5.846], [6.469, 1.469, 6.068], [10.415, 4.197, 9.79], [9.484, 3.509, 10.921], [8.793, 7.647, 15.107], [7.0, 0.584, 10.816], [5.698, 8.048, 10.155], [8.874, 3.632, 6.156], [10.361, 4.846, 8.331], [4.649, 4.284, 14.375], [3.841, 4.795, 5.634], [1.033, 4.197, 7.417], [7.846, 0.888, 6.745], [8.164, 1.099, 9.832], [3.268, 9.848, 10.015], [4.77, 3.497, 5.235], [3.144, 4.508, 13.72], [9.711, 0.564, 10.058], [8.945, 5.592, 17.659], [8.081, 8.376, 6.73], [1.217, 0.791, 8.067], [0.863, 8.077, 14.392], [1.856, 8.238, 7.248], [4.399, 7.553, 11.035], [0.482, 10.477, 9.256], [8.982, 2.022, 6.449], [10.392, 9.069, 8.7], [7.21, 6.701, 12.412], [7.315, 6.012, 9.831], [2.1, 3.393, 14.189], [2.26, 1.358, 6.964], [3.602, 4.779, 7.233], [3.718, 9.927, 8.458], [10.358, 7.066, 15.145], [2.317, 4.683, 5.042], [8.346, 2.676, 10.105], [7.588, 10.344, 17.16], [7.567, 8.204, 8.289], [1.594, 2.268, 5.816], [10.159, 4.002, 5.204], [4.715, 6.122, 5.313], [6.066, 3.047, 6.118], [6.002, 4.485, 11.548], [4.479, 7.804, 12.616], [0.318, 7.854, 7.724], [0.245, 6.421, 8.497], [4.37, 0.083, 10.901], [8.157, 9.908, 6.189], [1.752, 10.46, 10.329], [4.162, 3.597, 8.176], [10.38, 2.734, 12.008], [7.289, 5.492, 11.392], [7.372, 3.883, 5.594], [3.384, 2.216, 7.777], [7.768, 0.681, 8.33], [3.17, 9.232, 7.081], [5.41, 7.195, 6.322], [4.115, 3.648, 9.762], [9.472, 7.987, 19.053], [5.659, 0.62, 11.772], [5.585, 6.609, 7.838], [2.811, 0.039, 6.188], [3.092, 8.314, 10.445], [9.612, 7.793, 6.603], [8.996, 4.578, 7.478], [4.389, 8.449, 6.39], [5.712, 3.369, 7.69], [8.637, 4.638, 11.737], [4.285, 0.649, 24.31], [6.903, 5.975, 21.128], [5.757, 0.65, 22.925], [2.85, 0.724, 20.181], [2.992, 9.407, 24.682], [8.277, 7.648, 22.73], [1.028, 4.333, 19.018], [3.469, 2.763, 19.187], [2.925, 8.202, 14.158], [8.28, 4.149, 22.731], [6.77, 4.583, 19.028], [4.285, 4.15, 24.312], [6.869, 5.902, 23.216], [4.023, 1.495, 16.073], [0.174, 6.338, 18.687], [5.752, 7.651, 22.922], [0.186, 2.399, 24.733], [0.185, 9.401, 24.735], [7.448, 4.391, 16.815], [1.795, 2.336, 21.074], [8.086, 4.243, 20.616], [7.01, 2.492, 21.07], [1.867, 5.925, 21.11], [3.032, 0.651, 22.724], [5.433, 9.398, 24.738], [9.421, 5.834, 20.424], [9.537, 4.149, 24.313], [1.91, 7.296, 18.892], [1.618, 5.904, 23.21], [0.504, 1.19, 14.551], [2.957, 6.042, 14.218], [9.067, 9.751, 16.939], [1.622, 2.402, 23.209], [0.501, 7.653, 22.92], [4.419, 5.022, 20.288], [6.872, 2.4, 23.218], [2.594, 10.63, 18.369], [2.718, 9.091, 15.978], [6.679, 0.618, 20.413], [2.544, 4.071, 20.478], [5.757, 4.151, 22.925], [7.209, 9.308, 21.056], [1.621, 9.402, 23.208], [0.506, 0.651, 22.919], [0.183, 5.901, 24.735], [5.43, 5.901, 24.738], [10.56, 7.31, 16.801], [3.575, 3.058, 17.196], [9.535, 7.65, 24.312], [8.283, 0.644, 22.732], [6.828, 0.67, 16.039], [4.764, 7.588, 20.142], [4.716, 7.736, 15.286], [4.637, 5.757, 15.791], [3.03, 4.152, 22.728], [9.54, 0.648, 24.311], [8.243, 5.902, 24.686], [8.246, 2.402, 24.687], [8.264, 7.57, 20.574], [2.99, 5.906, 24.681], [7.785, 3.527, 15.101], [9.487, 3.137, 19.779], [6.87, 9.4, 23.215], [3.025, 7.66, 22.726], [0.504, 4.152, 22.92], [2.993, 2.403, 24.681], [4.282, 7.652, 24.31], [5.433, 2.4, 24.738], [2.791, 7.663, 20.568], [7.394, 0.581, 18.615], [8.243, 9.4, 24.688], [8.346, 7.576, 17.121], [5.094, 2.013, 12.344], [2.015, 1.39, 12.723], [7.056, 7.182, 18.979], [3.114, 4.914, 16.751], [6.119, 10.315, 13.109], [10.082, 3.387, 14.311], [4.896, 6.211, 17.916], [6.649, 8.206, 13.886], [2.052, 9.459, 20.99], [4.791, 10.851, 20.077], [1.412, 2.639, 17.195], [0.148, 1.081, 18.801], [4.17, 6.04, 10.573], [5.879, 2.155, 14.532], [5.597, 6.085, 19.454], [0.814, 10.264, 16.24], [10.53, 2.704, 18.335], [6.783, 6.143, 16.169], [4.437, 9.874, 17.062], [10.43, 5.536, 14.758], [5.508, 3.765, 16.805], [9.26, 2.863, 17.165], [2.765, 9.962, 13.345], [3.306, 4.204, 12.131]]}, "run_times": ["melt and quench of 2 cells with the learned potential PET-MAD, 64 runs (168 atoms): 2,134 to 11,784 s each on 4 vCPUs (AMD EPYC, Intel Xeon).", "r²SCAN relaxation, 128 runs (168 atoms): 155 to 1,141 s each on 16 vCPUs (AMD EPYC, Intel Xeon).", "HSE06 single point, 4 runs (168 atoms): 984 to 2,833 s each on 16 vCPUs (AMD EPYC, Intel Xeon)."]}